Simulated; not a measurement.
{"formula": "Ba3Ga3NbSi2O14", "space_group": "P321", "property": "band gap", "method": {"name": "HSE06, without phonons or spin–orbit coupling, but for the values that name the coupling", "program": "dft", "known_error": "In our tests on 35 oxides of early transition metals to which it gave over 4 eV, HSE06's gap was always wider than the measured one, mostly an edge of absorption, by 1.0 eV on average."}, "notes": ["HSE06's band edges were sought on its k-mesh, at points where the ground state's bands lie at or near their edges, and where its own levels pointed to a narrower gap. So a place that symmetry doesn't fix is usually taken from those bands, and is only rough.", "Coordinates of k are in the reciprocal axes of the conventional cell."], "values": {"band_gap_eV": 5.21, "gap_type": "indirect", "valence_top_at": "K", "conduction_bottom_at": "Γ", "least_direct_gap_eV": 5.31, "least_direct_gap_at": "near k = (0.2, 0.13, 0)", "band_gap_with_spin_orbit_eV": 5.21}, "structure": {"cell": {"a": 8.538, "c": 5.199}, "sites": [["Ba", "3e", 0.4304, 0, 0], ["Ga", "3f", 0.7438, 0, 0.5], ["Nb", "1a", 0, 0, 0], ["Si", "2d", "1/3", "2/3", 0.4805], ["O", "2d", "1/3", "2/3", 0.7872], ["O", "6g", 0.1096, 0.8925, 0.7736], ["O", "6g", 0.1758, 0.701, 0.3548]], "relaxed_in": "r²SCAN", "starting_structure": "a calculated one from the Materials Project"}, "ground_state": {"method": "r²SCAN", "program": "dft", "energy_above_hull_meV_per_atom": 0, "band_gap_eV": 4.09, "magnetic_order": "none"}, "notes_on_the_results": {"notes": ["Spin–orbit coupling doesn't change the gap in r²SCAN on this structure, and so is taken not to change HSE06's."]}, "run_times": {"this_property": ["HSE06 single point with band energies (23 atoms, 18 k-points, bands at 5 k-points): 4.7 min on 16 vCPUs (Intel Xeon).", "r²SCAN+SOC single point with band energies (23 atoms, 36 k-points, with a search for the band edges): 5.1 min on 16 vCPUs (AMD EPYC).", "Together these used 2.6 vCPU-hours.", "Of these, the runs added for a study of the band edges with spin–orbit coupling used 82 vCPU-minutes."]}}